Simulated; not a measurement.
{"formula": "Ac3Cu2CoO9", "space_group": "P-3m1", "property": "magnetic ground state among collinear orders", "method": {"name": "r²SCAN+U (U = 2.3 eV on Co)", "program": "dft", "known_error": "On oxides and halides with a U in our tests, it told rightly whether a magnet has a net moment or is an antiferromagnet in 158 of 184, missed measured ordered moments by 0.3 μB on average, and gave an order to 10 of 11 that really have none."}, "notes": ["The moments are spins alone, and a site's is that within a sphere whose radius is about 0.4 of its atom's shortest bond.", "A label such as O1 counts that element's sites, in the structure's order.", "The values with spin–orbit coupling rest on a further run, with no atom moved and the spins started along c. All the others leave it out.", "r²SCAN binds monovalent Cu in oxides too weakly against divalent Cu and the metal, by about 0.1 eV for each Cu atom in our test against measurement. So it makes Cu₂O unstable against CuO and Cu, though the real one is stable."], "caution": "Some of these results are doubtful; see the notes after them.", "values": {"magnetic_order": "antiferromagnetic", "kind_of_order_is_decided_in_this_method": true, "net_moment_μB_per_formula_unit": 0.0, "site_moments_μB": {"Cu": [0.59, -0.59], "Co": [1.72, -1.72], "O1": [0.07, -0.07, 0.0], "O2": [0.09, -0.09, 0.0]}, "with_spin_orbit": {"sizes_of_spin_moments_μB": {"Cu": 0.58, "Co": 1.71}}, "without_it_on_the_same_k_points": {"sizes_of_spin_moments_μB": {"Cu": 0.58, "Co": 1.71}}, "list_of_orders": [{"order": "spins opposed in none of the Co–Co pairs at 5.53 Å and all at 6.78 Å", "energy_meV_per_magnetic_atom": -8.6}, {"order": "parallel spins on Co with Cu opposed (0.4 μB on Cu)", "energy_meV_per_magnetic_atom": -5.4}, {"order": "the ground state's order (spins opposed in 2/3 of the Co–Co pairs at 5.53 Å and none at 6.78 Å)", "energy_meV_per_magnetic_atom": -0.2}, {"order": "parallel spins (no moment on Cu)", "energy_meV_per_magnetic_atom": 0}]}, "structure": {"cell": {"a": 5.535, "c": 6.788}, "sites": [["Cu", "2d", "1/3", "2/3", 0.3336], ["Co", "1a", 0, 0, 0], ["Ac", "1b", 0, 0, 0.5], ["Ac", "2d", "1/3", "2/3", 0.833], ["O", "3f", 0.5, 0, 0.5], ["O", "6i", 0.1642, 0.8358, 0.1649]], "relaxed_in": "r²SCAN+U (U = 2.3 eV on Co)", "starting_structure": "a calculated one from the Alexandria database"}, "ground_state": {"method": "r²SCAN+U", "program": "dft", "energy_above_hull_meV_per_atom": 19}, "notes_on_the_results": {"notes": ["By their coarse meshes of k-points, the list's energies can be several meV off.", "Spins are opposed in 2/3 of the Cu–Cu pairs at 3.91 Å and in 1/3 of the Co–Cu pairs at 3.92 Å. The spins form (100) layers 1.6 Å apart, three up and three down. The pairs that O bridges at over 140° are Cu–O–Cu at 3.91 Å (180°), 2/3 opposed; and Co–O–Cu at 3.92 Å (180°), 1/3 opposed.", "This is the lowest state found from 20 collinear starts. The list's distances and energies, per Cu or Co atom, are from rougher runs with fewer k-points, on the structure relaxed from parallel spins. With the two compared states relaxed and with the full k-points, this state lies 7.7 meV per Cu or Co atom below the state whose large Co spins are parallel. The order that is lowest in the list ends 0.3 meV per Cu or Co atom above this one. The list leaves out further states, from +1.9 up.", "In its magnetic order, a distortion strains the crystal by up to 0.7% and shifts atoms by up to 0.02 Å, which is averaged out in the structure that is given. Before that averaging, Co has 6 O (4 at 1.91 and 2 at 1.97 Å); Cu has 6 O at 1.95 to 1.99 Å.", "The electrons with a U may settle in several states, and this is the lowest that a search found in this cell.", "The crystal comes out as a metal with its U, which suits insulators: a U favours moments, and an order of charges or orbitals that would open a gap can be missed."]}}